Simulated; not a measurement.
{"formula": "AuSn", "space_group": "P6_3/mmc", "property": "the formation energy and the cohesive energy", "method": {"name": "the RPA on formation and cohesion, starting from the crystal as relaxed in r²SCAN", "program": "VASP 6.6.1", "as_run": ["VASP calculated the energy by the RPA, with exact exchange, on r²SCAN's orbitals, for the structure that r²SCAN relaxed, and moved no atom."], "by_quantity": ["formation energy: RPA; from white Sn", "cohesive energy: RPA"], "in_general": "Exact exchange plus correlation in the random-phase approximation (RPA), on r²SCAN's orbitals, for the relaxed crystal, its elements and most free atoms, without vibrations. It takes metals and magnets. In our tests it missed 41 measured formation enthalpies by 0.05 eV per atom on average, and r²SCAN by 0.07. Twelve light insulators' cohesive energies were 0.1 to 0.4 eV per atom below the measurements in Goldzak et al. (2022). VASP gives the exchange and correlation energies. In a second check, our DFT code repeats them for the crystal and most elements, but no free atom. Our own scripts combine and extrapolate runs with several cutoffs, k-meshes, boxes and frozen cores.", "caveats": ["The error is judged from the changes with the k-mesh and from tests against a second program. The cohesive energy's error also has an allowance for the free atoms, which is largest, and partly a guess, for an open d shell. Both errors leave out the RPA's own error.", "The RPA's orbitals, r²SCAN's and not PBEsol's, were chosen here partly because they matched measured energies and volumes slightly better, in tests that may have included this crystal."]}, "notes": ["VASP calculated the energy by the RPA, with exact exchange, on r²SCAN's orbitals, for the structure that r²SCAN relaxed, and moved no atom.", "The error is judged from the changes with the k-mesh and from tests against a second program. The cohesive energy's error also has an allowance for the free atoms, which is largest, and partly a guess, for an open d shell. Both errors leave out the RPA's own error. Between two forms of one formula the elements cancel, which usually leaves an error of 0.01 to 0.025 eV per atom. The calculations went as far as 96 k-points for AuSn."], "structure": {"cell": {"a": 4.355, "c": 5.602}, "sites": [["Au", "2a", 0, 0, 0], ["Sn", "2c", "1/3", "2/3", 0.25]], "relaxed_in": "r²SCAN", "starting_structure": "a measured one from the Crystallography Open Database"}, "values": {"formation_energy_by_the_RPA_in_eV_per_atom": "-0.15 (from white Sn)", "cohesive_energy_by_the_RPA_in_eV_per_atom": 3.43}, "notes_on_the_results": {"notes": ["Formation energy by the RPA: −0.15 ± 0.03 eV per atom, from fcc Au (space group Fm-3m) and white Sn (space group I4_1/amd), whose energies were found beforehand. Solid Au and Sn are as r²SCAN+rVV10 relaxed them.", "r²SCAN itself gives a formation energy of −0.130 eV per atom, from grey Sn (space group Fd-3m). From the RPA's forms of the elements it would give about −0.19.", "Cohesive energy by the RPA: 3.43 ± 0.08 eV per atom, from free atoms, without zero-point motion. For comparison, it gives 3.29 for fcc Au and 3.28 for white Sn, in eV per atom.", "r²SCAN itself gives a cohesive energy of 3.47 eV per atom. On the same structure as the RPA, exact exchange alone gives 0.9 eV per atom. All of these leave out spin–orbit coupling, which lowers a free atom of Sn, whose shell is open. That alone would make a measured cohesive energy lower, by up to about 0.15 eV per atom."], "on_the_method": {"uncertainty_of_the_calculation": {"formation energy": "0.03 eV per atom", "cohesive energy": "0.08 eV per atom"}}}, "run_times": {"this_calculation": ["Choice of k-meshes: 1 s on 4 vCPUs (Intel Xeon).", "VASP, r²SCAN ground state (4 atoms, 3,888 k-points): 2.8 min on 16 vCPUs (Intel Xeon).", "VASP, RPA@r²SCAN total energy with its ground state (4 atoms, 18 k-points, 400 eV cutoff, all bands, 267 eV response cutoff): 13 min on 32 vCPUs (Intel Xeon).", "VASP, EXX@r²SCAN energy with its ground state, 2 runs (4 atoms, 18 k-points): 37 to 40 s each on 16 vCPUs (AMD EPYC).", "VASP, RPA@r²SCAN total energy at reduced cutoffs with its ground state, 2 runs (4 atoms, 320 eV cutoff, bands to 173 eV, 118 eV response cutoff): 68 s (18 k-points) and 4.3 min (45 k-points) on 16 vCPUs.", "VASP, RPA@r²SCAN total energy at reduced cutoffs with its ground state (4 atoms, 96 k-points, 320 eV cutoff, bands to 173 eV, 118 eV response cutoff): 6.4 min on 32 vCPUs (AMD EPYC).", "Together these used 13 vCPU-hours."]}}